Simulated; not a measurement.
{"formula": "CuAu4Zn2Sn", "space_group": "R-3m", "property": "relaxed structure and formation energy", "method": {"name": "r²SCAN", "program": "dft", "known_error": "On alloys and other crystals with few anions or none in our tests, it missed measured formation enthalpies by 0.05 eV per atom and volumes by 1.5% on average. Its competing phases and elements may have used any of our builds. Put on one zero, their energies agreed within 0.13 meV per atom in nine of ten, but about one magnetic run in fifty ended in another state."}, "notes": ["A learned potential took the relaxation's first steps, and DFT finished it. No distortion of lower symmetry was looked for, except any that an order of spins or orbitals brings, so the crystal may be unstable against one.", "The values with spin–orbit coupling rest on a further run, with no atom moved. All the others leave it out.", "The hull is built from a list of measured and predicted phases of these elements, in the same method. Most of those were relaxed by a learned potential and then loosely by DFT, which in a few left the potential's cell as it was.", "In our tests the cohesive energies of 22 transition metals missed by 0.4 eV per atom on average, and a compound carries its elements' errors in proportion.", "The states at the Fermi level are averaged over about 0.1 eV.", "A label such as Au1 counts that element's sites, in the structure's order.", "The formation energy is relative to fcc Cu, fcc Au, hcp Zn and grey Sn.", "Our list of phases has no other structure of this formula, so none was compared.", "r²SCAN puts grey tin, the reference for Sn, about 0.1 eV per atom too far below white tin, the metal (against the real difference in Mehl et al., arXiv:2010.07168). So a metal's formation energy can be about 0.1 eV too high for each Sn atom, as our fit to measured intermetallics also finds, with a wide scatter. That changes its energy above the hull only where elemental Sn is a competing phase."], "caution": "Some of these results are doubtful; see the notes after them.", "values": {"formation_energy_eV_per_atom": -0.092, "energy_above_hull_meV_per_atom": 75, "cohesive_energy_eV_per_atom": 3.07, "band_gap_eV": 0.0, "states_at_fermi_level_per_eV_per_atom": 0.29, "unenhanced_sommerfeld_coefficient_mJ_per_K2_per_mol_of_atoms": 0.68, "density_g_per_cm3": 13.22, "volume_Å3_per_atom": 17.28, "magnetic_order": "none", "formation_energy_with_spin_orbit_eV_per_atom": -0.095, "band_gap_with_spin_orbit_eV": 0.0, "states_at_fermi_level_with_spin_orbit_per_eV_per_atom": 0.29, "dimensions_of_bonding": 3, "is_polar": false, "nearest_neighbours_Å": {"Au–Zn": 2.63, "Cu–Au": 2.71, "Au–Sn": 2.91}, "neighbours": {"Cu": "8 Au (6 at 2.71 and 2 at 2.73 Å) and 6 Zn at 3.05 Å", "Au1": "3 Zn at 2.72 Å, 1 Cu at 2.73 Å, 3 Sn at 2.91 Å and 3 Au at 3.07 Å", "Au2": "4 Zn (3 at 2.63 and 1 at 2.69 Å), 3 Cu at 2.71 Å, 6 Au (3 at 3.07 and 3 at 3.19 Å) and 1 Sn at 3.20 Å", "Zn": "7 Au (3 at 2.63, 1 at 2.69 and 3 at 2.72 Å) and 3 Cu at 3.05 Å", "Sn": "8 Au (6 at 2.91 and 2 at 3.20 Å)"}, "shortest_distances_of_other_pairs_Å": {"Zn–Sn": 3.52}, "lowest_mixture_of_other_formulas": [{"formula": "CuAu2Zn", "space_group": "Fm-3m", "share_of_atoms": 0.5, "formation_energy_eV_per_atom": -0.153, "structure_is_from": "the Materials Project"}, {"formula": "AuSn", "space_group": "P6_3/mmc", "share_of_atoms": 0.25, "formation_energy_eV_per_atom": -0.13, "structure_is_from": "the Materials Project"}, {"formula": "AuZn", "space_group": "P2_13", "share_of_atoms": 0.25, "formation_energy_eV_per_atom": -0.232, "structure_is_by_analogy": true}], "energy_above_that_mixture_meV_per_atom": 75}, "structure": {"cell": {"a": 4.373, "c": 25.041}, "sites": [["Cu", "3a", 0, 0, 0], ["Au", "6c", 0, 0, 0.109], ["Au", "6c", 0, 0, 0.3722], ["Zn", "6c", 0, 0, 0.2648], ["Sn", "3b", 0, 0, 0.5]], "relaxed_in": "r²SCAN", "before_relaxation": {"source": "a calculated one from the Alexandria database", "space_group": "R-3m", "cell": {"a": 4.475, "c": 24.592}, "sites": [["Cu", "3a", 0, 0, 0], ["Au", "6c", 0, 0, 0.1112], ["Au", "6c", 0, 0, 0.3722], ["Zn", "6c", 0, 0, 0.2624], ["Sn", "3b", 0, 0, 0.5]]}}, "notes_on_the_results": {"notes": ["In a separate calculation of its elastic constants at 0 K, a strain lowered the structure's energy, so it came out mechanically unstable. These values are for it undistorted.", "The AuZn in the mixture lies 10 meV per atom below a measured form, which is in space group Pm-3m (COD 1510322).", "No lower state came from starting with parallel spins."]}, "run_times": {"relaxation_and_ground_state": ["The learned potential PET-MAD, first guess at the structure, which DFT may not use (8 atoms): 12 s on 4 vCPUs (AMD EPYC).", "r²SCAN single point, 5 runs (8 atoms): from 8 s (81 k-points, spin-polarised) to 17 s (256 k-points, spin-polarised, light settings) on 4 vCPUs (AMD EPYC), summing to 58 s.", "r²SCAN relaxation, 2 runs (8 atoms): 11 s (338 k-points, 6 steps) and 15 s (722 k-points, 5 steps) on 16 vCPUs (AMD EPYC).", "r²SCAN single point with band energies (8 atoms, 392 k-points, bands at 180 k-points): 9 s on 16 vCPUs (AMD EPYC).", "r²SCAN single point with density of states (8 atoms, 196 k-points, 1,568-point k-mesh for the density of states): 30 s on 4 vCPUs (AMD EPYC).", "r²SCAN+SOC single point with density of states (8 atoms, 196 k-points, 1,568-point k-mesh for the density of states): 24 s on 16 vCPUs (AMD EPYC).", "Together these used 22 vCPU-minutes."]}}